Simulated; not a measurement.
{"formula": "Ba3CrNp2O9", "space_group": "Cm", "property": "magnetic ground state among collinear orders", "method": {"name": "r²SCAN+U (U = 1 eV on Cr and 1 eV on Np)", "program": "dft", "known_error": "On oxides and halides with a U in our tests, it told rightly whether a magnet has a net moment or is an antiferromagnet in 158 of 184, missed measured ordered moments by 0.3 μB on average, and gave an order to 10 of 11 that really have none."}, "notes": ["The moments are spins alone, and a site's is that within a sphere whose radius is about 0.4 of its atom's shortest bond.", "A label such as Np1 counts that element's sites, in the structure's order.", "The values with spin–orbit coupling rest on a further run, with no atom moved and the spins started along c. All the others leave it out. A small change in an actinide's spin doesn't show that the coupling matters little.", "The moments on neptunium are the spins alone, without the orbital moment, which opposes the spin and is usually as large or larger. The real moments on neptunium, and their order, may be quite different, or they may vanish.", "In our tests on oxides, the gap in r²SCAN with a U missed measured ones by 0.5 eV on average, and was about as often too wide as too narrow.", "With spin–orbit coupling a gap in r²SCAN+U is usually too narrow, so it needn't be nearer the real one than the gap without.", "With a U, an order of the d orbitals can distort a crystal far more than it really does."], "caution": "Some of these results are doubtful; see the notes after them.", "structure": {"cell": {"a": 10.4, "b": 5.982, "c": 7.386, "beta": 90.17}, "sites": [["Ba", "2a", 0, 0, 0], ["Ba", "2a", 0.3318, 0, 0.3141], ["Ba", "2a", 0.6655, 0, 0.6551], ["Cr", "2a", 0.6656, 0, 0.1591], ["Np", "2a", 0.3329, 0, 0.8394], ["Np", "2a", 0.9993, 0, 0.4751], ["O", "2a", 0.1694, 0, 0.6633], ["O", "2a", 0.5033, 0, 0.9982], ["O", "2a", 0.823, 0, 0.3128], ["O", "4b", 0.0871, 0.2637, 0.3126], ["O", "4b", 0.2456, 0.2561, 0.9976], ["O", "4b", 0.4167, 0.245, 0.6652]], "relaxed_in": "r²SCAN+U (U = 1 eV on Cr and 1 eV on Np)", "starting_structure": "a calculated one from the Alexandria database"}, "values": {"magnetic_order": "antiferromagnetic", "kind_of_order_is_decided_in_this_method": true, "net_moment_μB_per_formula_unit": 0.0, "site_moments_μB": {"Cr": [2.43, -2.43], "Np1": [1.79, -1.79], "Np2": [2.54, -2.54]}, "with_spin_orbit": {"sizes_of_spin_moments_μB": {"Cr": 2.43, "Np": {"from": 1.65, "to": 2.39}}}, "without_it_on_the_same_k_points": {"sizes_of_spin_moments_μB": {"Cr": 2.43, "Np": {"from": 1.79, "to": 2.54}}}, "list_of_orders": [{"order": "the ground state's order (spins opposed in all of the Cr–Np2 pairs at 4.18 Å, all of the Cr–Np1 pairs at 4.19 Å, all of the Np1–Np2 pairs at 4.38 Å and none at 5.83 Å)", "energy_meV_per_magnetic_atom": -22}, {"order": "Cr opposed to Np (spins opposed in all of the Cr–Np2 pairs at 4.18 Å, all of the Cr–Np1 pairs at 4.19 Å, none of the Np1–Np2 pairs at 4.38 Å and none at 5.83 Å)", "energy_meV_per_magnetic_atom": -22}, {"order": "spins opposed in all of the Cr–Np2 pairs at 4.18 Å, none of the Cr–Np1 pairs at 4.19 Å, all of the Np1–Np2 pairs at 4.38 Å and all at 5.83 Å", "energy_meV_per_magnetic_atom": -18.2}, {"order": "parallel spins", "energy_meV_per_magnetic_atom": 0}]}, "ground_state": {"method": "r²SCAN+U", "program": "dft", "energy_above_hull_meV_per_atom": 28}, "notes_on_the_results": {"notes": ["By their coarse meshes of k-points, the list's energies can be several meV off.", "The crystal's structure is within 0.1 Å of space group P-3m1.", "The crystal's relaxation began in space group P-3m1 with 15 atoms in the primitive cell, and didn't keep that symmetry.", "Spins are opposed in all of the Cr–Np2 pairs at 4.17 Å and in all of the Cr–Np1 pairs at 4.19 Å. The spins form alternating (001) layers, 2.3 to 2.7 Å apart. The pairs that O bridges at over 140° are Cr–O–Np at 4.18 Å (178 to 179°), all opposed; and Np–O–Np at 4.38 Å (178 to 179°), all opposed.", "This is the lowest state found from 25 collinear starts. The list's distances and energies, per Cr or Np atom, are from rougher runs with fewer k-points, on the structure relaxed from parallel spins. With the two compared states relaxed and with the full k-points, this state lies 23 meV per Cr or Np atom below parallel spins. The list leaves out further states, from −17.1 up.", "The electrons with a U may settle in several states, and this is the lowest that a search found in this cell. The orbitals with a U have less symmetry than the starting structure, and the atoms were free to follow. A run that starts from free atoms' orbitals, with high parallel spins, ends instead in a metal. That lies 16 meV per atom above the lowest state that a search of the orbitals finds, with both on a starting guess that a learned potential had relaxed and DFT hadn't."]}}